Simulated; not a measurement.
{"material": "CuS2", "space_group": "Pnnm (58)", "method": "Plane-wave PAW DFT in our DFT code, on a perfect, fully ordered crystal, which may really be disordered, or stable only at another pressure or temperature. The main method, r²SCAN, relaxed it at 0 K within its space group, and searched its primitive cell for a lower electronic or magnetic state. Its Fermi surface is in r²SCAN, PBEsol, LAK (the meta-GGA of Lebeda, Aschebrock and Kümmel) and HSE06, all from that structure and any moments, with no further search. Spin–orbit coupling is left out unless it's named. The interpolated bands were cut into sheets at a row of energies, for a thermal mean at 295 K, and Chambers's formula was summed over the electrons' semiclassical orbits on them, without magnetic breakdown. Except in any section on phonons, the scattering isn't calculated. Every state is assumed to have either the same mean free path λ or the same relaxation time, whose size then cancels from the weak-field Hall coefficient.", "definitions": "The Hall tensor R is that of E = (R B) × J, and is negative for electrons. Its mean is a third of its trace. The Hall density is 1/|eR|, from that mean, and counts the carriers only for a single round pocket. ρλ is the resistivity times an equal path, and its mean is that of the mean conductivity. The Hall mobility is the size of the mean R over the mean resistivity, so in an anisotropic metal it mixes directions. It's left out where the anisotropy is extreme, or puts it above the mobility for every choice of axes. The ballistic conductance is per area of the named plane. x lies along a, y in the plane of a and b, and z at right angles to both.", "tests": "Our tests, as shares of a Hall tensor's largest component (or of 0.5e-10 m³/C, if that is more), for assumed scattering: in the main method, finer meshes and sheets moved about 4,000 metals' tensors at 0 K by a median 0.3%, about one in 100 by over 10%, and the worst by 56%. Our own sum over the triangles stands in for the orbits where the usual sheets failed, where ρλ differs over tenfold between directions, or where the tensors at 0 and 295 K lie very far apart. In PBEsol, VASP with BoltzTraP2 repeated 131 cells of up to 8 atoms within a median 2.5% for equal paths and 5% for equal times, though a tenth were over about 20% off, and the worst 73%. The finer settings moved the mean transverse magnetoresistance at 100 T nm by a median 0.3% of itself and up to 20%, where it's over 0.001%. HSE06's k-mesh is twice as coarse as the others', and neither it nor the phonons' meshes were tested.", "lab_check": "Our Hall coefficients missed their lab check, which was fixed beforehand for equal paths. In 15 nonmagnetic compounds at room temperature, two of them silicides and none an aluminide, the main method's differed from the measured ones by a median 59%, with one sign wrong, and 5 of 14 elements' signs were wrong too. For equal times the compounds' differed by 57%, with no sign wrong. With the phonons' own scattering they differed by 39%, with no sign wrong, in the 14 that gave a value. Most of the measurements are of films or were read off figures, and three doubtful ones were left out. Other studies of three of our worst misses, which we looked for only afterwards, differ from those used by up to tenfold and lie nearer to ours, so these figures may overstate our errors up to twofold.", "series": ["The Cu–S system: Hall coefficients"], "doubts": ["Some of these results are doubtful; see the notes after them."], "with_the_phonons'_scattering": "Its phonons weren't calculated, so its stability is unchecked too.", "Hall_coefficient_at_295_K_for_assumed_scattering_1e-10_m3_C": {"r²SCAN": {"equal_mean_free_paths": {"field along a": 1.06, "field along b": 1.76, "field along c": 2.24, "mean": 1.69}, "equal_relaxation_times": {"field along a": 1.7, "field along b": 2.05, "field along c": 2.9, "mean": 2.22}}, "PBEsol": {"equal_mean_free_paths": {"field along a": 1.1, "field along b": 1.73, "field along c": 2.27, "mean": 1.7}, "equal_relaxation_times": {"field along a": 1.69, "field along b": 2.02, "field along c": 2.91, "mean": 2.21}}, "LAK": {"equal_mean_free_paths": {"field along a": 1.02, "field along b": 1.79, "field along c": 2.22, "mean": 1.68}, "equal_relaxation_times": {"field along a": 1.7, "field along b": 2.09, "field along c": 2.9, "mean": 2.23}}, "HSE06": {"equal_mean_free_paths": {"field along a": 1.12, "field along b": 1.73, "field along c": 2.36, "mean": 1.74}, "equal_relaxation_times": {"field along a": 1.76, "field along b": 1.88, "field along c": 2.95, "mean": 2.2}}}, "its_mean_for_equal_paths": {"sign": "All 4 methods with a value have it positive, though they share that assumption.", "range_across_methods_1e-10_m3_C": 0.06, "as_percent_of_their_mean_size": 3.5}, "from_that_mean": {"r²SCAN": {"sign": "as of holes", "Hall_density_1e22_per_cm3": 3.7, "Hall_density_per_atom": 0.606, "Hall_mobility_for_each_nm_of_path_cm2_V_s": 1.38}, "PBEsol": {"sign": "as of holes", "Hall_density_1e22_per_cm3": 3.68, "Hall_density_per_atom": 0.602, "Hall_mobility_for_each_nm_of_path_cm2_V_s": 1.39}, "LAK": {"sign": "as of holes", "Hall_density_1e22_per_cm3": 3.72, "Hall_density_per_atom": 0.609, "Hall_mobility_for_each_nm_of_path_cm2_V_s": 1.37}, "HSE06": {"sign": "as of holes", "Hall_density_1e22_per_cm3": 3.59, "Hall_density_per_atom": 0.587, "Hall_mobility_for_each_nm_of_path_cm2_V_s": 1.43}}, "by_band_in_r²SCAN_for_equal_paths": {"about": "The bands near the Fermi level, upwards in energy, but for those with next to no part. Two that a screw axis sticks together on a face of the zone count as one.", "bands": [{"percent_of_the_conductivity": 12.3, "part_of_the_mean_Hall_coefficient_1e-10_m3_C": 0.748}, {"percent_of_the_conductivity": 87.7, "part_of_the_mean_Hall_coefficient_1e-10_m3_C": 0.937}]}, "magnetoresistance": {"about": "The rise of the resistivity in a field, in % and to no finer than 0.001, for equal paths. It depends only on the field times the path. A mean is over fields and currents along x, y and z. These values have no lab check.", "transverse_mean": {"r²SCAN": {"100 T nm": 0.33, "1000 T nm": 12.0}, "PBEsol": {"100 T nm": 0.33, "1000 T nm": 12.0}, "LAK": {"100 T nm": 0.32, "1000 T nm": 12.0}, "HSE06": {"100 T nm": 0.32, "1000 T nm": 11.0}}, "longitudinal_mean": {"r²SCAN": {"100 T nm": 0.19, "1000 T nm": 6.6}, "PBEsol": {"100 T nm": 0.19, "1000 T nm": 6.7}, "LAK": {"100 T nm": 0.19, "1000 T nm": 6.6}, "HSE06": {"100 T nm": 0.19, "1000 T nm": 6.3}}, "in_r²SCAN_at_100_T_nm": {"field along x": {"current along x": 0.14, "current along y": 0.36, "current along z": 0.2}, "field along y": {"current along x": 0.14, "current along y": 0.16, "current along z": 0.43}, "field along z": {"current along x": 0.22, "current along y": 0.59, "current along z": 0.27}}}, "Fermi_surface": {"r²SCAN": {"rho_lambda_1e-16_ohm_m2": {"along a": 9.6, "along b": 15.0, "along c": 13.4, "mean": 12.2}, "mean_speed_1e5_m_s": 6.17, "ballistic_conductance_1e15_S_m2": {"(001)": 0.584, "(100)": 0.711, "(010)": 0.492, "(110)": 0.664, "(101)": 0.614, "(011)": 0.583, "(111)": 0.617}}, "PBEsol": {"rho_lambda_1e-16_ohm_m2": {"along a": 9.63, "along b": 15.0, "along c": 13.2, "mean": 12.2}, "mean_speed_1e5_m_s": 6.11, "ballistic_conductance_1e15_S_m2": {"(001)": 0.589, "(100)": 0.71, "(010)": 0.492, "(110)": 0.665, "(101)": 0.618, "(011)": 0.589, "(111)": 0.621}}, "LAK": {"rho_lambda_1e-16_ohm_m2": {"along a": 9.58, "along b": 15.0, "along c": 13.6, "mean": 12.3}, "mean_speed_1e5_m_s": 5.97, "ballistic_conductance_1e15_S_m2": {"(001)": 0.578, "(100)": 0.711, "(010)": 0.493, "(110)": 0.663, "(101)": 0.609, "(011)": 0.578, "(111)": 0.613}}, "HSE06": {"rho_lambda_1e-16_ohm_m2": {"along a": 9.63, "along b": 14.9, "along c": 13.3, "mean": 12.2}, "mean_speed_1e5_m_s": 7.4, "ballistic_conductance_1e15_S_m2": {"(001)": 0.584, "(100)": 0.71, "(010)": 0.491, "(110)": 0.663, "(101)": 0.615, "(011)": 0.586, "(111)": 0.619}}}, "at_0_K": {"Hall_coefficient_1e-10_m3_C": {"r²SCAN": {"equal_mean_free_paths": {"field along a": 1.02, "field along b": 1.77, "field along c": 2.18, "mean": 1.66}, "equal_relaxation_times": {"field along a": 1.69, "field along b": 2.04, "field along c": 2.9, "mean": 2.21}}}, "largest_change_of_a_component_with_finer_meshes_and_sheets_in_r²SCAN": {"equal_mean_free_paths": {"1e-10_m3_C": 0.002, "percent_of_the_largest_component": 0.1}, "equal_relaxation_times": {"1e-10_m3_C": 0.003, "percent_of_the_largest_component": 0.1}}}, "second_code": {"method": "VASP 6.6.1's PBEsol bands on the same structure, interpolated by BoltzTraP2 and summed at 295 K by our own code. That interpolation converges slowly where bands cross, so its values on a coarser mesh are given too.", "Hall_coefficient_1e-10_m3_C_from_8320_distinct_k_points": {"equal_mean_free_paths": {"field along a": 0.971, "field along b": 1.89, "field along c": 2.15, "mean": 1.67}, "equal_relaxation_times": {"field along a": 1.67, "field along b": 2.12, "field along c": 2.8, "mean": 2.19}}, "Hall_coefficient_1e-10_m3_C_from_3600_distinct_k_points": {"equal_mean_free_paths": {"field along a": 0.935, "field along b": 1.94, "field along c": 2.12, "mean": 1.67}, "equal_relaxation_times": {"field along a": 1.68, "field along b": 2.16, "field along c": 2.76, "mean": 2.2}}, "largest_difference_from_dft's_PBEsol_as_percent_of_its_largest_component": {"equal_mean_free_paths": 7.0, "equal_relaxation_times": 3.9}}, "copper_calculated_likewise": {"Hall_coefficient_at_295_K_1e-10_m3_C": {"with_the_phonons'_scattering": {"r²SCAN": -0.399, "PBEsol": -0.389, "RPBE": -0.477}, "equal_mean_free_paths": {"r²SCAN": -0.357, "PBEsol": -0.358, "LAK": -0.35, "HSE06": -0.375}, "equal_relaxation_times": {"r²SCAN": -0.452, "PBEsol": -0.453, "LAK": -0.444, "HSE06": -0.472}}, "transverse_magnetoresistance_at_100_T_nm_percent": {"r²SCAN": 0.027, "PBEsol": 0.027, "LAK": 0.027, "HSE06": 0.028}}, "structure_in_r²SCAN": {"conventional_cell": {"lengths_A": [4.705, 5.8125, 3.5901], "angles_deg": [90.0, 90.0, 90.0]}, "primitive_vectors_A": [[4.705, 0.0, 0.0], [0.0, 5.8125, 0.0], [0.0, 0.0, 3.5901]], "fractional_sites": [["Cu", 0.0, 0.0, 0.0], ["Cu", 0.5, 0.5, 0.5], ["S", 0.1722, 0.3953, 0.0], ["S", 0.8278, 0.6047, 0.0], ["S", 0.3278, 0.8953, 0.5], ["S", 0.6722, 0.1047, 0.5]]}, "notes_on_the_results": {"doubts": ["In HSE06 the program warned of a possible lower state, with a gap or unpaired spins, though true metals can get that warning too. None was searched for."]}, "run_times": ["r²SCAN relaxation of the crystal, with a search for lower electronic states, in our DFT code (6 atoms): 57 s on 32 vCPUs (AMD EPYC).", "r²SCAN Fermi sheets at 295 K, with their orbits in a magnetic field, in our DFT code (6 atoms): 53 s on 16 vCPUs (AMD EPYC).", "r²SCAN Fermi sheets at 0 K, with their orbits in a magnetic field, in our DFT code, 2 runs (6 atoms): 12 to 41 s each on 16 vCPUs (AMD EPYC, Intel Xeon).", "PBEsol Fermi sheets at 295 K, with their orbits in a magnetic field, in our DFT code (6 atoms): 54 s on 16 vCPUs (AMD EPYC 9755).", "LAK Fermi sheets at 295 K, with their orbits in a magnetic field, in our DFT code (6 atoms): 32 s on 16 vCPUs (AMD EPYC 9R45).", "HSE06 Fermi sheets at 295 K, with their orbits in a magnetic field, in our DFT code (6 atoms): 129 s on 16 vCPUs (AMD EPYC 9755)."]}